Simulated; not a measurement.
{"material": "amorphous Mg₀.₇Lu₀.₃O₀.₇N₀.₃ on GaN", "family": "amorphous insulators on GaN and silicon carbide", "design": {"channel": "GaN", "host": "Mg", "guest": "Lu", "share": 0.3, "nitrogen": 0.3}, "what": "one cell of amorphous Mg₀.₇Lu₀.₃O₀.₇N₀.₃", "formula": "Lu18Mg42N18O42", "method": "Quenched from the melt with the learned potential PET-MAD, which also gave the vibrations, and relaxed with its cell in r²SCAN (our DFT code). The gap with vibrations is from one snapshot, so its difference from the gap at rest is noisy. A gap is at Γ. It passes over one filled level for every 20 anions, and up to as many empty ones that are spread over fewer than ten atoms. The optical permittivity is from r²SCAN in VASP.", "check_against_measurements": {"summary": "Barriers for holes were compared with 18 photoemission values from three groups, mostly of simple oxides on GaN. A change of insulator within one group's values was 0.63 eV off, against 1.03 eV for predicting no change, but among the metal oxides alone it was hardly better than predicting no change. Barriers for electrons failed the same check (1.6 eV off, no better than no change), and oxynitrides, the interface's own dipole and the other properties are unchecked.", "properties": {"barrier for holes": {"bar": "missed, with an error in a change of 0.63 eV, where 0.5 was allowed and predicting no change gives 1.03", "least_change_taken_as_resolved": "0.65 eV"}}, "failed": {"barrier for electrons": "an error in a change of 1.63 eV, against a bar of 0.50 and 1.60 for predicting no change"}}, "known_limit": "Against 12 measured cases on GaN and SiC, ten of this method's conduction edges were within about 0.8 eV, as often high as low. MgO's was about 3 eV too low, and that of an oxide of Al and Ti 1.5 eV too high. So a change in the barrier for electrons between insulators was no better than predicting none.", "caveats": ["By our own rule, a cell is partly crystallised if its cations' strongest Bragg peak is over half a perfect crystal's. Glassy ones have 0.15 to 0.4 of it, and some lie between.", "The hybrid's gaps of these glasses can miss those of real films by about 2 eV either way. Silica's is 9.9 eV against a measured 8.9 (Afanas'ev and Stesmans, 2000), and MgO's barriers on GaN are 2.3 eV for holes and 0.1 for electrons, against a measured 1.2 and 2.8 (Supardan and colleagues, 2019)."], "quench_ps": 13.8, "partly_crystallised": false, "density_g_cm3": 5.542, "optical_permittivity_zz": 3.973, "gap_ev": {"r2scan": 2.301, "hse06": 3.077, "dielectric_dependent_pbe0": 3.807, "dielectric_dependent_pbe0_with_vibrations": 3.589}, "cations": {"Lu": {"anions_around": 5.889, "median_bond_angstrom": 2.282}, "Mg": {"anions_around": 4.333, "median_bond_angstrom": 2.064}}, "largest_force_left_ev_angstrom": 0.046, "structure_from_learned_potential": {"lattice_angstrom": [[11.549, 0.0, 0.0], [0.0, 11.549, 0.0], [0.0, 0.0, 11.549]], "sites_fractional": [["O", 0.7807, 0.4894, 0.5308], ["Mg", 0.726, 0.6266, 0.4173], ["O", 0.2434, 0.075, 0.9849], ["O", 0.4305, 0.7889, 0.3239], ["Lu", 0.0089, 0.3138, 0.2608], ["O", 0.2036, 0.0176, 0.4698], ["Mg", 0.2212, 0.1054, 0.1535], ["O", 0.7576, 0.9318, 0.5016], ["Lu", 0.713, 0.8003, 0.7958], ["N", 0.4034, 0.2571, 0.8743], ["O", 0.8917, 0.2132, 0.1505], ["O", 0.8845, 0.3538, 0.3873], ["Mg", 0.0108, 0.7033, 0.2289], ["N", 0.6383, 0.704, 0.5521], ["Lu", 0.5423, 0.6587, 0.2201], ["O", 0.5443, 0.3954, 0.7071], ["Lu", 0.7028, 0.3696, 0.3941], ["Lu", 0.5813, 0.8607, 0.4571], ["Lu", 0.903, 0.5952, 0.9162], ["Lu", 0.2327, 0.5939, 0.6455], ["Mg", 0.8884, 0.2665, 0.5319], ["Mg", 0.6566, 0.6032, 0.9593], ["Mg", 0.1342, 0.3744, 0.547], ["Mg", 0.7777, 0.3465, 0.9628], ["Mg", 0.8199, 0.0758, 0.4248], ["Lu", 0.8389, 0.0417, 0.8952], ["Mg", 0.5819, 0.2632, 0.6076], ["O", 0.9873, 0.3434, 0.6449], ["Lu", 0.5757, 0.993, 0.9484], ["O", 0.2771, 0.9448, 0.2032], ["O", 0.9973, 0.0273, 0.0001], ["Mg", 0.5128, 0.9964, 0.6994], ["N", 0.3217, 0.7411, 0.0549], ["N", 0.4335, 0.8785, 0.5895], ["Mg", 0.3429, 0.5464, 0.0952], ["O", 0.1043, 0.2649, 0.8732], ["Mg", 0.5616, 0.1763, 0.3955], ["Lu", 0.2815, 0.8606, 0.7224], ["N", 0.6691, 0.5209, 0.2774], ["O", 0.9756, 0.1247, 0.485], ["Mg", 0.2943, 0.3422, 0.2681], ["O", 0.201, 0.7723, 0.579], ["Mg", 0.5016, 0.1913, 0.1111], ["Mg", 0.1264, 0.1531, 0.4062], ["N", 0.0138, 0.5169, 0.2423], ["O", 0.7232, 0.477, 0.8665], ["O", 0.8636, 0.835, 0.9049], ["N", 0.8896, 0.7047, 0.401], ["O", 0.1982, 0.0381, 0.7331], ["O", 0.7828, 0.6496, 0.0557], ["N", 0.0828, 0.5499, 0.5123], ["Lu", 0.0594, 0.0075, 0.6062], ["Mg", 0.7638, 0.0507, 0.6394], ["O", 0.9336, 0.8502, 0.1701], ["Mg", 0.0601, 0.7332, 0.4826], ["O", 0.2459, 0.4025, 0.6736], ["O", 0.3456, 0.2334, 0.1559], ["Mg", 0.3338, 0.7644, 0.4699], ["N", 0.1664, 0.3205, 0.3843], ["Mg", 0.4804, 0.7019, 0.6493], ["Mg", 0.9888, 0.2438, 0.0106], ["Mg", 0.3309, 0.1025, 0.8343], ["Mg", 0.1482, 0.4234, 0.8186], ["N", 0.6727, 0.9875, 0.7745], ["Mg", 0.8263, 0.7774, 0.5593], ["Mg", 0.0044, 0.8454, 0.0069], ["Lu", 0.6808, 0.5459, 0.6814], ["O", 0.6662, 0.7982, 0.261], ["O", 0.1158, 0.3007, 0.1137], ["N", 0.728, 0.0221, 0.0425], ["O", 0.9123, 0.44, 0.0235], ["N", 0.5146, 0.5528, 0.0417], ["O", 0.4443, 0.1493, 0.6338], ["O", 0.9809, 0.8438, 0.6041], ["Mg", 0.7413, 0.14, 0.1712], ["O", 0.4714, 0.0218, 0.0968], ["Mg", 0.9748, 0.2329, 0.7697], ["Mg", 0.4338, 0.4864, 0.4306], ["Mg", 0.2852, 0.7669, 0.2212], ["Mg", 0.9465, 0.0396, 0.1688], ["O", 0.6198, 0.3062, 0.0268], ["N", 0.3299, 0.6895, 0.7829], ["O", 0.1506, 0.7645, 0.328], ["Lu", 0.9517, 0.5288, 0.6464], ["Mg", 0.1178, 0.0237, 0.8847], ["N", 0.2287, 0.4808, 0.9771], ["Lu", 0.7563, 0.8411, 0.092], ["O", 0.5215, 0.3399, 0.4581], ["Lu", 0.5247, 0.3965, 0.8947], ["O", 0.3834, 0.6094, 0.5344], ["O", 0.927, 0.0747, 0.7194], ["O", 0.1153, 0.846, 0.8612], ["Lu", 0.1875, 0.6661, 0.9219], ["Mg", 0.3683, 0.0375, 0.5169], ["O", 0.6129, 0.8087, 0.9664], ["Lu", 0.2566, 0.2898, 0.9908], ["O", 0.088, 0.0822, 0.2572], ["N", 0.3494, 0.5166, 0.2735], ["Mg", 0.3819, 0.3063, 0.7042], ["O", 0.4875, 0.0302, 0.3898], ["Mg", 0.9374, 0.5262, 0.4008], ["Mg", 0.1577, 0.9388, 0.3216], ["Mg", 0.1696, 0.5221, 0.3488], ["Mg", 0.0777, 0.4806, 0.0804], ["Mg", 0.4415, 0.9545, 0.2491], ["Mg", 0.8253, 0.8543, 0.3256], ["O", 0.8627, 0.2261, 0.8927], ["Mg", 0.9908, 0.7713, 0.758], ["N", 0.8357, 0.666, 0.7264], ["Mg", 0.3278, 0.9317, 0.0334], ["Lu", 0.4502, 0.7147, 0.9231], ["O", 0.4115, 0.9473, 0.8483], ["O", 0.0344, 0.6714, 0.0358], ["O", 0.8107, 0.0187, 0.2751], ["Mg", 0.8393, 0.5312, 0.1665], ["O", 0.5827, 0.6604, 0.7952], ["N", 0.0657, 0.5831, 0.7869], ["N", 0.7197, 0.1935, 0.5193], ["O", 0.6174, 0.2427, 0.2479], ["Mg", 0.5882, 0.4121, 0.1586]]}, "structure_after_r2scan": {"lattice_angstrom": [[11.704, -0.026, -0.164], [-0.026, 11.157, -0.007], [-0.164, -0.007, 11.691]], "sites_fractional": [["O", 0.7855, 0.4464, 0.5606], ["Mg", 0.7218, 0.6488, 0.3717], ["O", 0.2476, 0.0773, 0.9859], ["O", 0.4233, 0.7954, 0.3216], ["Lu", 0.0162, 0.3085, 0.2617], ["O", 0.207, 0.0141, 0.4668], ["Mg", 0.2058, 0.118, 0.1525], ["O", 0.7512, 0.9206, 0.4965], ["Lu", 0.7141, 0.7924, 0.8031], ["N", 0.406, 0.262, 0.8826], ["O", 0.8876, 0.2215, 0.1456], ["O", 0.8819, 0.3558, 0.3788], ["Mg", 0.0117, 0.7026, 0.2223], ["N", 0.5985, 0.6508, 0.502], ["Lu", 0.5194, 0.6485, 0.2212], ["O", 0.544, 0.3962, 0.7064], ["Lu", 0.7013, 0.3815, 0.3979], ["Lu", 0.5669, 0.8501, 0.4497], ["Lu", 0.904, 0.6005, 0.9205], ["Lu", 0.2215, 0.596, 0.6486], ["Mg", 0.8786, 0.2829, 0.5362], ["Mg", 0.6657, 0.6051, 0.9972], ["Mg", 0.1344, 0.3719, 0.5511], ["Mg", 0.7838, 0.3476, 0.9636], ["Mg", 0.8217, 0.0859, 0.4228], ["Lu", 0.8392, 0.0381, 0.8918], ["Mg", 0.5777, 0.2645, 0.6005], ["O", 0.9951, 0.3397, 0.6479], ["Lu", 0.5805, 0.9827, 0.9526], ["O", 0.2673, 0.9489, 0.1987], ["O", 0.9986, 0.0367, 0.0005], ["Mg", 0.514, 0.9933, 0.7009], ["N", 0.3337, 0.7385, 0.0557], ["N", 0.4322, 0.8754, 0.5868], ["Mg", 0.3429, 0.5399, 0.0909], ["O", 0.1028, 0.2534, 0.8747], ["Mg", 0.5702, 0.1737, 0.3899], ["Lu", 0.2815, 0.8653, 0.7251], ["N", 0.681, 0.5156, 0.2583], ["O", 0.9779, 0.1307, 0.4873], ["Mg", 0.3289, 0.3434, 0.2964], ["O", 0.1927, 0.7849, 0.584], ["Mg", 0.4941, 0.1891, 0.1049], ["Mg", 0.1298, 0.1555, 0.4116], ["N", 0.0228, 0.5139, 0.2437], ["O", 0.7267, 0.4952, 0.882], ["O", 0.8758, 0.8212, 0.8999], ["N", 0.8885, 0.7042, 0.3992], ["O", 0.2008, 0.0466, 0.7337], ["O", 0.8039, 0.6529, 0.0733], ["N", 0.0774, 0.5497, 0.5168], ["Lu", 0.0636, 0.0075, 0.6061], ["Mg", 0.7626, 0.0438, 0.6346], ["O", 0.9404, 0.8586, 0.1729], ["Mg", 0.0575, 0.735, 0.4834], ["O", 0.2416, 0.4018, 0.6828], ["O", 0.3483, 0.2406, 0.1627], ["Mg", 0.3129, 0.7749, 0.4667], ["N", 0.1797, 0.3254, 0.3877], ["Mg", 0.4632, 0.6972, 0.6397], ["Mg", 0.9884, 0.24, 0.0086], ["Mg", 0.3347, 0.1034, 0.8387], ["Mg", 0.1405, 0.4207, 0.8206], ["N", 0.6755, 0.9816, 0.774], ["Mg", 0.8324, 0.7736, 0.557], ["Mg", 0.0085, 0.8522, 0.0089], ["Lu", 0.6708, 0.5477, 0.6633], ["O", 0.6665, 0.7916, 0.2723], ["O", 0.1174, 0.2835, 0.1135], ["N", 0.7357, 0.0173, 0.0395], ["O", 0.9219, 0.4384, 0.0211], ["N", 0.5127, 0.5407, 0.0378], ["O", 0.4448, 0.1513, 0.6384], ["O", 0.9795, 0.8434, 0.6014], ["Mg", 0.7372, 0.1482, 0.1627], ["O", 0.4754, 0.0136, 0.0967], ["Mg", 0.9736, 0.2286, 0.7682], ["Mg", 0.4612, 0.5196, 0.4433], ["Mg", 0.2833, 0.7627, 0.2184], ["Mg", 0.9406, 0.0444, 0.168], ["O", 0.6315, 0.2959, 0.024], ["N", 0.3219, 0.6878, 0.7857], ["O", 0.1569, 0.7611, 0.3325], ["Lu", 0.9461, 0.5282, 0.6463], ["Mg", 0.1174, 0.0412, 0.8834], ["N", 0.2203, 0.4811, 0.9796], ["Lu", 0.7596, 0.8398, 0.112], ["O", 0.52, 0.344, 0.4484], ["Lu", 0.5377, 0.3959, 0.8954], ["O", 0.3533, 0.6113, 0.5293], ["O", 0.9285, 0.065, 0.7196], ["O", 0.1164, 0.8548, 0.8634], ["Lu", 0.1874, 0.6715, 0.9239], ["Mg", 0.3705, 0.0409, 0.5175], ["O", 0.6224, 0.7901, 0.9748], ["Lu", 0.2585, 0.2908, 0.9943], ["O", 0.0804, 0.0894, 0.2624], ["N", 0.3699, 0.5288, 0.2729], ["Mg", 0.383, 0.3107, 0.7102], ["O", 0.4825, 0.0317, 0.3912], ["Mg", 0.9452, 0.5277, 0.3963], ["Mg", 0.1533, 0.9404, 0.3167], ["Mg", 0.1769, 0.5203, 0.3573], ["Mg", 0.0809, 0.4828, 0.0826], ["Mg", 0.4288, 0.963, 0.2498], ["Mg", 0.8235, 0.8634, 0.3404], ["O", 0.8613, 0.2272, 0.8849], ["Mg", 0.9868, 0.778, 0.7602], ["N", 0.8219, 0.6725, 0.7042], ["Mg", 0.3275, 0.9308, 0.0362], ["Lu", 0.4538, 0.7043, 0.9175], ["O", 0.4186, 0.9473, 0.8459], ["O", 0.0446, 0.6772, 0.0436], ["O", 0.8068, 0.0232, 0.2741], ["Mg", 0.8481, 0.5148, 0.1693], ["O", 0.5717, 0.6727, 0.7699], ["N", 0.0544, 0.588, 0.793], ["N", 0.7152, 0.1892, 0.5156], ["O", 0.6119, 0.2393, 0.2418], ["Mg", 0.5951, 0.4009, 0.156]]}, "run_times": ["r²SCAN and HSE06 on the channel's crystal in our DFT code (4 atoms): 11 s on 16 vCPUs (Intel Xeon).", "melt, quench and vibrations of the glass with PET-MAD, 6 runs (120 atoms): 1,989 to 2,199 s each on 4 vCPUs (AMD EPYC).", "r²SCAN relaxation of the glass in our DFT code, 6 runs (120 atoms): 330 to 827 s each on 16 vCPUs (Intel Xeon).", "levels of the glass in our DFT code, once with HSE06 and twice with dielectric-dependent PBE0, 6 runs (120 atoms): 904 to 1,025 s each on 16 vCPUs (Intel Xeon).", "melt and quench of the insulator on the channel with PET-MAD, 10 runs (308 atoms): 1,392 to 2,539 s each on 16 vCPUs (AMD EPYC).", "r²SCAN relaxation of the stack in our DFT code, 10 runs (398 atoms): 651 to 1,464 s each on 16 vCPUs (Intel Xeon)."]}